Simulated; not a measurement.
{"formula": "C11H8IN3O", "space_group": "P-1", "property": "Bader charges", "method": {"name": "r²SCAN+rVV10, with Bader's analysis of the density", "program": "our DFT code", "known_error": "In our tests on over 100 crystals, our DFT code's and VASP's mean charges of an element differed by 0.01 e in the median, and by about 0.3 e at most, in perchlorates, where our DFT code's match a calculation with all the electrons."}, "notes": ["Sites are numbered by element in the order of the structure's list, and are given only where an element's atoms differ by 0.05 e or more.", "A Bader charge is not an oxidation state: in a salt it's usually smaller, and in an alloy it also counts how the atoms share the space.", "Our own script averages the atoms' charges, and gives any maximum of the density on a bond between two like atoms of a non-metal or metalloid to those atoms.", "The values leave out spin–orbit coupling.", "The remaining notes are on the crystal's structure and ground state.", "In a crystal of molecules, the gap in r²SCAN+rVV10 was typically 35 to 45% narrower than by G₀W₀ in our tests."], "structure": {"cell": {"a": 5.887, "b": 7.419, "c": 12.852, "alpha": 80.42, "beta": 84.88, "gamma": 68.51}, "sites": [["C", "2i", 0.0167, 0.0048, 0.2107], ["C", "2i", 0.0418, 0.518, 0.2202], ["C", "2i", 0.0856, 0.905, 0.3112], ["C", "2i", 0.0909, 0.1242, 0.6147], ["C", "2i", 0.17, 0.5919, 0.6441], ["C", "2i", 0.1694, 0.4006, 0.8382], ["C", "2i", 0.1799, 0.6998, 0.5356], ["C", "2i", 0.2269, 0.9237, 0.8158], ["C", "2i", 0.3365, 0.0468, 0.6416], ["C", "2i", 0.3814, 0.5105, 0.7027], ["C", "2i", 0.4045, 0.947, 0.7414], ["H", "2i", 0.1556, 0.0221, 0.1529], ["H", "2i", 0.1664, 0.3226, 0.9174], ["H", "2i", 0.176, 0.2583, 0.4702], ["H", "2i", 0.2125, 0.5315, 0.1875], ["H", "2i", 0.2755, 0.8463, 0.3309], ["H", "2i", 0.4045, 0.1127, 0.2395], ["H", "2i", 0.4737, 0.0688, 0.5842], ["H", "2i", 0.4495, 0.4751, 0.3311], ["O", "2i", 0.3692, 0.721, 0.4983], ["N", "2i", 0.0367, 0.2303, 0.5138], ["N", "2i", 0.0418, 0.4227, 0.3175], ["N", "2i", 0.3817, 0.4141, 0.7999], ["I", "2i", 0.3343, 0.7838, 0.9685]], "relaxed_in": "r²SCAN+rVV10", "starting_structure": "a measured one from the Crystallography Open Database"}, "values": {"mean_charges_e": {"C": 0.35, "H": 0.14, "O": -1.22, "N": -1.3, "I": 0.12}, "charges_of_unlike_sites_e": {"C1": 0.0, "C2": 0.56, "C3": -0.01, "C4": 0.39, "C5": 0.56, "C6": 0.56, "C7": 1.54, "C8": -0.28, "C9": -0.02, "C10": 0.58, "C11": 0.0, "H1": 0.07, "H2": 0.09, "H3": 0.47, "H4": 0.1, "H5": 0.11, "H6": 0.07, "H7": 0.1, "H8": 0.12, "N1": -1.33, "N2": -1.29, "N3": -1.28}, "mean_basin_volumes_Å3": {"C": 9.5, "H": 5.6, "O": 16.6, "N": 15.0, "I": 44.9}}, "ground_state": {"method": "r²SCAN+rVV10", "program": "our DFT code", "energy_above_hull_meV_per_atom": 281, "magnetic_order": "none"}, "notes_on_the_results": {"notes": ["The remaining notes are on the crystal's structure and ground state.", "Its volume ends 7% smaller than in the measured structure from which it began. The calculation leaves out thermal and zero-point expansion."]}, "run_times": {"this_property": ["Our DFT code, r²SCAN+rVV10 single point with Bader charges (48 atoms, 100 k-points): 43 s on 16 vCPUs (AMD EPYC)."]}}